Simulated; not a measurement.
{"formula": "Rb2USb2Se6", "space_group": "C2/m", "property": "electric field gradients and quadrupole couplings", "method": {"name": "r²SCAN+rVV10", "program": "dft", "known_error": "In our tests on 74 crystals, none a known magnet or with a U, 83 quadrupole couplings lay typically 10% from the measured ones, but small ones can be far off, and in four salts with nearly degenerate d orbitals Fe's Mössbauer splittings were mostly 1.6 to 3 times too large."}, "notes": ["The gradients are for atoms at rest. Vzz is the tensor's principal value of largest size. A coupling is the size of eQVzz/h, for the isotope's tabulated quadrupole moment Q (Stone, IAEA, INDC(NDS)-0833, 2021). A site's number counts its element's sites in the structure's order.", "Spin–orbit coupling is left out, which can move the gradients at and beside U and Sb. In our tests it moved some heavy elements' by next to nothing, and Bi's in Bi₂Se₃ by over half.", "The remaining notes are on the crystal's structure and ground state.", "A partly filled 5f shell has several states in r²SCAN, and a calculation can end in one that is up to 0.1 eV per atom above the lowest, with another gap and another ranking of the magnetic orders.", "The ground state's moments on uranium are the spins alone, without the orbital moments that spin–orbit coupling brings. The real moments on uranium, and their order, may be quite different, or they may vanish.", "r²SCAN puts the filled 5f levels of uranium too high and the empty ones too low, so the real gap may be much wider than r²SCAN's.", "With spin–orbit coupling a gap in r²SCAN+rVV10 is usually too narrow, so it needn't be nearer the real one than the gap without.", "r²SCAN+rVV10 can choose the wrong magnetic order, or give one to a crystal that really has none."], "caution": "The crystal's structure or ground state is in some doubt; see the notes after the results.", "values": {"sites": {"Rb": {"Vzz_1e21_V_per_m2": -4.53, "asymmetry": 0.16, "isotope": "87Rb", "quadrupole_coupling_size_MHz": 14.6, "highest_NQR_line_MHz": 7.34}, "U": {"Vzz_1e21_V_per_m2": null}, "Sb": {"Vzz_1e21_V_per_m2": -3.29, "asymmetry": 0.32, "Vzz_axis": "at 45° to its shortest bond (to Se)", "isotope": "121Sb", "quadrupole_coupling_size_MHz": 43.1, "highest_NQR_line_MHz": 12.7}, "Se1": {"Vzz_1e21_V_per_m2": -14.8, "asymmetry": 0.17}, "Se2": {"Vzz_1e21_V_per_m2": -17.2, "asymmetry": 0.15}}}, "structure": {"cell": {"a": 7.233, "b": 12.492, "c": 8.4, "beta": 107.04}, "sites": [["Rb", "4g", 0, 0.1681, 0], ["U", "2c", 0, 0, 0.5], ["Sb", "4h", 0, 0.3302, 0.5], ["Se", "4i", 0.2626, 0, 0.3073], ["Se", "8j", 0.2338, 0.1648, 0.6958]], "relaxed_in": "r²SCAN+rVV10", "starting_structure": "a calculated one from the Alexandria database"}, "ground_state": {"method": "r²SCAN+rVV10", "program": "dft", "energy_above_hull_meV_per_atom": 14, "magnetic_order": "antiferromagnetic"}, "notes_on_the_results": {"notes": ["In 10²¹ V/m², Vzz comes out as +10.9 (asymmetry 0.69) at U. That isn't given as a value, since the f shell may be partly filled, and this calculation can't be relied on for which of its orbitals are filled.", "By Löwdin's projections, Sb's p orbital along the axis of Vzz holds 0.81 electrons, and the two across it 0.77 each on average. These counts move charge from anions to cations, so they compare only between sites with like neighbours, and to about 0.03 electron. In our tests an imbalance of under 0.2 electron followed the gradient poorly.", "The gradients are those of the magnetic state, whose order, uneven filling of the orbitals or slight distortion can give a site a gradient or an asymmetry that the structure's symmetry forbids. Where it makes a site's atoms differ, the largest is given. Vzz runs from −17.2 to −16.1 at Se2. An NQR line leaves out the hyperfine field of that order, which would split it.", "The remaining notes are on the crystal's structure and ground state.", "The spins lie 7.2 Å or more apart and hardly couple, so they would be paramagnetic at all but the lowest temperatures.", "The ground state's band edges weren't searched for again with spin–orbit coupling, so its gap with that may be too wide."]}, "run_times": {"this_property": ["r²SCAN+rVV10 single point with electric field gradients (22 atoms, 64 k-points, spin-polarised): 6.4 min on 16 vCPUs (Intel Xeon).", "r²SCAN+rVV10 single point (22 atoms, 64 k-points, spin-polarised): 4.8 min on 16 vCPUs (Intel Xeon).", "Together these used 3.0 vCPU-hours."]}}